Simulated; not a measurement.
{"formula": "LaScNi2Si2", "space_group": "P-3m1", "property": "electron–phonon coupling and superconductivity", "method": {"name": "Harmonic phonons and their coupling to the electrons by linear response in r²SCAN, without spin–orbit coupling, and then the isotropic Eliashberg equations, with an assumed μ* of 0.13, the conventional value (arXiv:cond-mat/9604124), which we take at the phonons' root mean square energy", "program": "dft", "known_error": "In our tests on 39 superconductors it gave 0.3 to 5.5 times the measured transition temperature, and typically 1.3 times, on 20 its λ was typically 1.5 times the value inferred from experiment, and a few metals that hardly superconduct, or don't, got transitions of up to 12 K."}, "notes": ["The mesh of phonons stands for a supercell 12 Å wide. The electrons' smearing of 0.4 eV, with which the phonons were calculated, can hide a weak charge-density wave. For the sums over the Fermi surface, the phonons and their coupling were interpolated onto a much denser mesh.", "In our test, V and two compounds of Ni got three to five times their measured transitions, and other crystals that are rich in V, Cr or Ni may too.", "A transition temperature of zero means that none was found down to 0.1 K.", "Our own script gets the gap at 0 K, which is Δ and not 2Δ, from the isotropic transition by Mitrović's fit, the coherence length from that gap, and the penetration depth from λ and the plasma energy, as means over directions for a crystal without defects."], "caution": "Some of these results are doubtful; see the notes after them.", "structure": {"cell": {"a": 4.14, "c": 7.088}, "sites": [["La", "1a", 0, 0, 0], ["Sc", "1b", 0, 0, 0.5], ["Ni", "2d", "1/3", "2/3", 0.3271], ["Si", "2d", "1/3", "2/3", 0.7001]], "relaxed_in": "r²SCAN", "starting_structure": "a calculated one from the Alexandria database"}, "values": {"electron_phonon_coupling_lambda": 0.39, "lambda_by_the_element_that_moves": {"La": 0.12, "Sc": 0.05, "Ni": 0.15, "Si": 0.07}, "three_lowest_branches_share_of_lambda_percent": 37, "most_strongly_coupled_share_of_the_zone_that_gives_half_of_lambda_percent": 42, "superconducting_temperature_K": 0.25, "superconducting_temperature_at_other_mu_star_K": {"0.10": 0.61, "0.16": 0}, "superconducting_temperature_anisotropic_K": 0.31, "superconducting_temperature_by_mcmillans_formula_K": 0.28, "superconducting_temperature_by_allen_and_dynes_formula_K": 0.29, "superconducting_gap_meV": 0.037, "london_penetration_depth_nm": 61, "coherence_length_nm": 2000, "sommerfeld_coefficient_with_phonon_enhancement_mJ_per_K2_per_mol_of_formula_units": 8.0, "states_of_both_spins_at_fermi_level_per_eV_per_atom": 0.41, "plasma_energy_eV": 3.8, "root_mean_square_fermi_speed_1e6_m_per_s": 0.49, "coupling_weighted_logarithmic_mean_phonon_energy_meV": 16, "coupling_weighted_root_mean_square_phonon_energy_meV": 20, "lambda_times_mean_square_phonon_energy_meV2": 150, "phonon_energy_below_which_half_of_lambda_lies_meV": 14, "highest_phonon_energy_meV": 45}, "ground_state": {"method": "r²SCAN", "program": "dft", "energy_above_hull_meV_per_atom": 0, "magnetic_order": "none"}, "notes_on_the_results": {"notes": ["The anisotropic transition temperature is from equations that let the gap vary over the Fermi surface, and follow the density of states away from the Fermi level. At a quarter of that temperature, the middle 90% of the states at the Fermi level have gaps of 0.027 to 0.060 meV, a spread of 77% of their mean. With a transition under 1 K, that spread is unsure, and isn't among the values.", "With an eighth of the points on the mesh for the Fermi surface, λ comes out within 1%, and the transition within 0.1 K. The full mesh's density of states is within 3% of the converged one. The phonons' own mesh wasn't refined. At q = (0.5, 0, 0) and q = (0.5, 0, 0.5) in the reciprocal axes of the cell that is given, where a distortion would double the primitive cell, the phonons are merely interpolated, so an instability there could be missed."]}, "run_times": {"this_property": ["r²SCAN single point, 2 runs (6 atoms): 6 s (144 k-points) and 14 s (1,029 k-points) on 4 vCPUs (Intel Xeon).", "r²SCAN relaxation (6 atoms, 450 k-points, 2 steps): 17 s on 4 vCPUs (Intel Xeon).", "r²SCAN DFPT electron–phonon coupling with its ground state, Boltzmann resistivity and Eliashberg equations (6 atoms, 486 k-points, 18-point q-mesh, 9,216-point fine k- and q-mesh): 20 min on 60 vCPUs (Intel Xeon).", "Together these used 20 vCPU-hours."]}}